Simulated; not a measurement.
{"formula": "Hg3H2As2O8", "space_group": "C2/c", "property": "effective masses", "method": {"name": "r²SCAN+rVV10 without spin–orbit coupling or phonons, as the bare bands' conductivity masses, averaged over each edge's carriers at 300 K", "program": "The DFT code and BoltzTraP2 26.3.1", "known_error": "In our tests against HSE06 with spin–orbit coupling, r²SCAN's mean masses were 8% off for the electrons of 12 semiconductors and 13% off for the holes of nine, which were mostly too light."}, "notes": ["A carrier's mass is the harmonic mean over directions.", "The distance to the next band is the least at one k-point, among the states within 0.1 eV of the edge.", "Coordinates of k are in the reciprocal axes of the conventional cell.", "The remaining notes are on the crystal's structure and ground state.", "The gap in r²SCAN+rVV10 is typically 20 to 30% too narrow, by our tests."], "values": {"electron_mass_mₑ": 0.71, "electron_masses_by_direction_mₑ": {"at 4° from the normal to the ab plane": 0.36, "along b": 1.1, "at 4° from a": 1.8}, "electron_density_of_states_mass_mₑ": 1.4, "effective_density_of_conduction_states_at_300_K_per_cm3": 3.9e+19, "conduction_bottom_at": "zone-boundary point k = (0.5, 0.5, −0.5)", "distance_to_the_next_conduction_band_eV": 0.79, "hole_mass_mₑ": 1.5, "hole_masses_by_direction_mₑ": {"at 18° from [101]": 0.64, "along b": 3.3, "at 4° from [10−1]": 5.4}, "hole_density_of_states_mass_mₑ": 1.9, "effective_density_of_valence_states_at_300_K_per_cm3": 6.4e+19, "valence_top_at": "zone-boundary point k = (1, 0, 0)", "distance_to_the_next_valence_band_eV": 0.31}, "structure": {"cell": {"a": 12.972, "b": 8.022, "c": 9.511, "beta": 126.44}, "sites": [["Hg", "4e", 0, 0.253, 0.25], ["Hg", "8f", 0.0698, 0.3505, 0.9162], ["H", "8f", 0.1476, 0.0389, 0.8282], ["As", "8f", 0.198, 0.0781, 0.6337], ["O", "8f", 0.1046, 0.0154, 0.6983], ["O", "8f", 0.1325, 0.2593, 0.5205], ["O", "8f", 0.1525, 0.3778, 0.1901], ["O", "8f", 0.1991, 0.0733, 0.0137]], "relaxed_in": "r²SCAN+rVV10", "starting_structure": "a calculated one from the Materials Project"}, "ground_state": {"method": "r²SCAN+rVV10", "program": "dft", "energy_above_hull_meV_per_atom": 4, "magnetic_order": "none"}, "run_times": {"this_property": ["r²SCAN+rVV10 single point with band energies, 6 runs (30 atoms, 3×3×3 k-mesh): from 8 s (bands at 47 k-points) to 54 s (bands at 320 k-points) on 16 vCPUs (AMD EPYC), summing to 3.6 min.", "BoltzTraP2, band interpolation and Boltzmann transport (30 atoms, 4 bands, 757 irreducible k-points): 25 s on 4 vCPUs (AMD EPYC).", "Together these used 59 vCPU-minutes."]}}